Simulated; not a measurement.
{"material": "amorphous Ga₀.₇Nb₀.₃O₁.₈ on Si", "family": "amorphous insulators on silicon, germanium and other cubic channels", "design": {"channel": "Si", "host": "Ga", "guest": "Nb", "share": 0.3, "nitrogen": 0}, "what": "one periodic stack of amorphous Ga₀.₇Nb₀.₃O₁.₈ and Si(001), with two interfaces", "formula": "Ga31Nb13O95Si88", "method": "A stack is periodic, with two abrupt interfaces on Si(001), and has no native oxide, interlayer, hydrogen or fixed charge. The insulator has just enough extra anions to take the electrons of the faces' cut bonds. The insulator was melted and quenched between the faces by the learned potential PET-MAD, with every mass set to 25 u, under restraints that keep the channel whole, its back bonds free of anions, the anions apart and the film unpolarised. Then r²SCAN relaxed it for up to about eight steps at one k-point, with the channel's inner planes held, and lined up the two sides by the potentials at their atoms. The insulator's edges are medians over 6 cells of the glass alone, which PET-MAD quenched and r²SCAN relaxed. They are from PBE0 with 1/ε∞ of exact exchange, in one snapshot of PET-MAD's zero-point and 300 K vibrations. The channel's edges are HSE06's at r²SCAN's lattice, with the valence edge raised as spin–orbit coupling raises r²SCAN's. The code is our DFT code, but for the channel's lattice and spin–orbit shift and the glass's ε∞, which are VASP's.", "check_against_measurements": {"summary": "This method failed its check, against internal photoemission from one group on 12 channels and photoemission from seven groups on silicon. Between channels, a change in the insulator's conduction edge over the channel's valence edge was 0.68 eV off (root mean square), where 0.5 was allowed and predicting no change gives 0.70. A change of insulator was 0.69 eV off for electrons, against 0.64, and 0.87 for holes, against 0.92. Without silica, both were about twice as far off as predicting no change. Against internal photoemission, the conduction edges of insulators other than silica lay 0.5 eV too low on silicon, on average, and 0.5 eV too high on germanium. Barriers for holes were 0.7 eV too high on average, and Al₂O₃'s and HfO₂'s on silicon 0.9 to 2.3 eV too high. Nine of the alloy channels weren't compared, SiGe among them. The channel's gap, which the barrier for electrons subtracts, is unchecked, as are the density, the permittivity and the bonds.", "properties": {}}, "caveats": ["The potential feels no long-range field, and it sets where the ions near the interface end up, and so the interface's dipole. Melting eight pairs again in r²SCAN moved their mean barriers by up to 0.7 eV, and the standard errors leave that out.", "A stack has a gap if r²SCAN gives it over 0.3 eV at its one k-point. The others are averaged in, and the mean is unsound if they are the majority.", "By our own rule, a cell is partly crystallised if its cations' strongest Bragg peak is over half a perfect crystal's. Glassy ones have 0.15 to 0.4 of it, and some lie between.", "The hybrid's gaps of these glasses can miss those of real films by about 2 eV either way. Silica's is 9.9 eV against a measured 8.9 (Afanas'ev and Stesmans, 2000)."], "this_stack": {"electron_barrier_ev": null, "hole_barrier_ev": null, "r2scan_gap_at_one_k_point_ev": 0.002}, "mean_of_all_stacks": {"electron_barrier_ev": null, "hole_barrier_ev": null, "percent_with_a_gap": 30.0}, "partly_crystallised": false, "strongest_bragg_peak_of_the_cations": 0.209, "mean_atom_of_the_channel_faces": {"bonds_to_insulator_anions": 2.0, "bonds_to_insulator_cations": 0.0, "bonds_along_the_face": 0.0, "share_with_under_four_bonds": 0.0}, "largest_force_left_ev_angstrom": 0.108, "quench_ps": 13.8, "structure_from_learned_potential": {"lattice_angstrom": [[10.88, 0.0, 0.0], [0.0, 10.88, 0.0], [0.0, 0.0, 33.655]], "sites_fractional": [["Si", 0.0145, 0.018, 0.4061], ["Si", 0.2216, 0.2214, 0.4004], ["Si", 0.9816, 0.4729, 0.4033], ["Si", 0.2675, 0.7836, 0.4046], ["Si", 0.4831, 0.9835, 0.4095], ["Si", 0.7743, 0.2684, 0.4022], ["Si", 0.5188, 0.5158, 0.4055], ["Si", 0.7276, 0.721, 0.4051], ["Si", 0.1219, 0.3706, 0.3617], ["Si", 0.3783, 0.1206, 0.365], ["Si", 0.1231, 0.88, 0.3636], ["Si", 0.3727, 0.6275, 0.3668], ["Si", 0.6262, 0.3758, 0.364], ["Si", 0.8771, 0.1234, 0.363], ["Si", 0.6241, 0.8742, 0.367], ["Si", 0.8744, 0.6208, 0.3645], ["Si", 0.9984, 0.2471, 0.3217], ["Si", 0.2507, 0.0011, 0.323], ["Si", 0.9993, 0.7494, 0.3245], ["Si", 0.251, 0.5015, 0.3246], ["Si", 0.4997, 0.2499, 0.3244], ["Si", 0.748, 0.9976, 0.3247], ["Si", 0.4992, 0.7504, 0.3247], ["Si", 0.7498, 0.4997, 0.3229], ["Si", 0.125, 0.125, 0.2829], ["Si", 0.375, 0.375, 0.2829], ["Si", 0.125, 0.625, 0.2829], ["Si", 0.375, 0.875, 0.2829], ["Si", 0.625, 0.125, 0.2829], ["Si", 0.875, 0.375, 0.2829], ["Si", 0.625, 0.625, 0.2829], ["Si", 0.875, 0.875, 0.2829], ["Si", 0.0, 0.0, 0.2424], ["Si", 0.25, 0.25, 0.2424], ["Si", 0.0, 0.5, 0.2424], ["Si", 0.25, 0.75, 0.2424], ["Si", 0.5, 0.0, 0.2424], ["Si", 0.75, 0.25, 0.2424], ["Si", 0.5, 0.5, 0.2424], ["Si", 0.75, 0.75, 0.2424], ["Si", 0.125, 0.375, 0.202], ["Si", 0.375, 0.125, 0.202], ["Si", 0.125, 0.875, 0.202], ["Si", 0.375, 0.625, 0.202], ["Si", 0.625, 0.375, 0.202], ["Si", 0.875, 0.125, 0.202], ["Si", 0.625, 0.875, 0.202], ["Si", 0.875, 0.625, 0.202], ["Si", 0.0, 0.25, 0.1616], ["Si", 0.25, 0.0, 0.1616], ["Si", 0.0, 0.75, 0.1616], ["Si", 0.25, 0.5, 0.1616], ["Si", 0.5, 0.25, 0.1616], ["Si", 0.75, 0.0, 0.1616], ["Si", 0.5, 0.75, 0.1616], ["Si", 0.75, 0.5, 0.1616], ["Si", 0.125, 0.125, 0.1212], ["Si", 0.375, 0.375, 0.1212], ["Si", 0.125, 0.625, 0.1212], ["Si", 0.375, 0.875, 0.1212], ["Si", 0.625, 0.125, 0.1212], ["Si", 0.875, 0.375, 0.1212], ["Si", 0.625, 0.625, 0.1212], ["Si", 0.875, 0.875, 0.1212], ["Si", 0.0054, 0.0005, 0.08], ["Si", 0.2513, 0.2482, 0.0795], ["Si", 0.0018, 0.4969, 0.0785], ["Si", 0.25, 0.7517, 0.0791], ["Si", 0.4985, 0.0035, 0.08], ["Si", 0.7516, 0.2502, 0.0794], ["Si", 0.4999, 0.5012, 0.0807], ["Si", 0.7554, 0.7444, 0.0819], ["Si", 0.1302, 0.3733, 0.0372], ["Si", 0.3769, 0.1273, 0.0367], ["Si", 0.1347, 0.8835, 0.0369], ["Si", 0.3798, 0.6294, 0.0391], ["Si", 0.6242, 0.3765, 0.0398], ["Si", 0.8858, 0.1309, 0.0396], ["Si", 0.6394, 0.8829, 0.045], ["Si", 0.8697, 0.6159, 0.038], ["Si", 0.0205, 0.2345, 0.9943], ["Si", 0.238, 0.0334, 0.9899], ["Si", 0.9812, 0.7681, 0.0047], ["Si", 0.2826, 0.4763, 0.9987], ["Si", 0.4892, 0.27, 0.9973], ["Si", 0.7849, 0.9803, 0.0027], ["Si", 0.5316, 0.7495, 0.0054], ["Si", 0.7126, 0.5187, 0.9942], ["O", 0.453, 0.882, 0.879], ["O", 0.8104, 0.0432, 0.7014], ["Ga", 0.7878, 0.9802, 0.6475], ["Ga", 0.623, 0.5018, 0.9054], ["O", 0.627, 0.9421, 0.6575], ["Ga", 0.7483, 0.9939, 0.8316], ["Ga", 0.4986, 0.8111, 0.8305], ["O", 0.4149, 0.8857, 0.6504], ["O", 0.8527, 0.3505, 0.8677], ["Nb", 0.4753, 0.0315, 0.6804], ["Nb", 0.1408, 0.1377, 0.7179], ["Ga", 0.0388, 0.7314, 0.8039], ["O", 0.6824, 0.079, 0.8813], ["Ga", 0.7933, 0.1838, 0.568], ["O", 0.6945, 0.1198, 0.8001], ["Nb", 0.5737, 0.1858, 0.7713], ["Ga", 0.253, 0.2386, 0.6523], ["O", 0.5403, 0.338, 0.7989], ["O", 0.7169, 0.4648, 0.9494], ["O", 0.9333, 0.2627, 0.5783], ["O", 0.1484, 0.5996, 0.8803], ["O", 0.0942, 0.1789, 0.6525], ["O", 0.5122, 0.0493, 0.7339], ["O", 0.1066, 0.3521, 0.8816], ["O", 0.98, 0.261, 0.7228], ["O", 0.7883, 0.7658, 0.4458], ["Ga", 0.8188, 0.2096, 0.7104], ["O", 0.4, 0.467, 0.7557], ["O", 0.6589, 0.691, 0.6549], ["O", 0.5981, 0.5789, 0.7332], ["Ga", 0.3535, 0.0156, 0.8966], ["Nb", 0.8449, 0.4872, 0.8344], ["O", 0.0906, 0.8443, 0.9045], ["O", 0.6215, 0.8385, 0.5793], ["O", 0.7221, 0.1969, 0.4395], ["O", 0.181, 0.6386, 0.8047], ["O", 0.7461, 0.0368, 0.9601], ["Ga", 0.0954, 0.5614, 0.6242], ["Ga", 0.9676, 0.2714, 0.9006], ["O", 0.1081, 0.5207, 0.7266], ["O", 0.4757, 0.2586, 0.5029], ["O", 0.0155, 0.7696, 0.7477], ["O", 0.2088, 0.1034, 0.766], ["O", 0.9723, 0.649, 0.5993], ["O", 0.3364, 0.5128, 0.6675], ["O", 0.7706, 0.7788, 0.7284], ["Ga", 0.6447, 0.2932, 0.6432], ["O", 0.8106, 0.2619, 0.6573], ["O", 0.0512, 0.5174, 0.4426], ["O", 0.0672, 0.8911, 0.8178], ["O", 0.2231, 0.5335, 0.9584], ["O", 0.2396, 0.3454, 0.5249], ["Ga", 0.4996, 0.764, 0.9191], ["O", 0.571, 0.3521, 0.881], ["O", 0.488, 0.4397, 0.5626], ["O", 0.5348, 0.1742, 0.6606], ["O", 0.3763, 0.88, 0.4172], ["Ga", 0.4393, 0.2888, 0.8451], ["Nb", 0.7225, 0.633, 0.7035], ["O", 0.2318, 0.021, 0.8565], ["O", 0.6728, 0.2602, 0.7308], ["O", 0.367, 0.8669, 0.7971], ["O", 0.506, 0.8356, 0.9676], ["O", 0.6847, 0.7998, 0.9081], ["O", 0.8589, 0.9139, 0.868], ["O", 0.65, 0.2487, 0.5913], ["Nb", 0.0565, 0.9602, 0.8686], ["O", 0.5013, 0.6109, 0.8994], ["O", 0.4731, 0.6525, 0.8059], ["O", 0.3104, 0.393, 0.834], ["O", 0.8802, 0.8697, 0.9896], ["O", 0.7045, 0.217, 0.5215], ["Nb", 0.893, 0.9068, 0.7327], ["Nb", 0.3532, 0.3634, 0.4822], ["O", 0.2735, 0.2806, 0.4421], ["O", 0.5681, 0.4406, 0.6438], ["O", 0.8478, 0.5158, 0.7035], ["Ga", 0.8505, 0.884, 0.4762], ["O", 0.2943, 0.0084, 0.9465], ["Nb", 0.4258, 0.4742, 0.6136], ["O", 0.2971, 0.0947, 0.6842], ["O", 0.4276, 0.1406, 0.8056], ["O", 0.6224, 0.6192, 0.4171], ["O", 0.9594, 0.2864, 0.9541], ["Ga", 0.1528, 0.6155, 0.4697], ["O", 0.9009, 0.8635, 0.6618], ["O", 0.5579, 0.2121, 0.9596], ["O", 0.293, 0.5413, 0.4918], ["O", 0.0337, 0.4231, 0.6498], ["O", 0.9611, 0.9703, 0.448], ["O", 0.4288, 0.1643, 0.8853], ["O", 0.4502, 0.6551, 0.6104], ["Ga", 0.1234, 0.6918, 0.7153], ["O", 0.8562, 0.9596, 0.7809], ["O", 0.7999, 0.0236, 0.5926], ["Ga", 0.7715, 0.7495, 0.8622], ["Nb", 0.1728, 0.6774, 0.9299], ["O", 0.6646, 0.8413, 0.8256], ["Ga", 0.9895, 0.4251, 0.7039], ["O", 0.2304, 0.5265, 0.5932], ["Ga", 0.7533, 0.9067, 0.5533], ["O", 0.1209, 0.1209, 0.4157], ["O", 0.0389, 0.703, 0.9656], ["Ga", 0.3228, 0.7012, 0.7831], ["O", 0.7261, 0.487, 0.7961], ["Ga", 0.5849, 0.2002, 0.9071], ["Ga", 0.3024, 0.0257, 0.8056], ["O", 0.1097, 0.695, 0.6615], ["Ga", 0.5717, 0.3023, 0.5455], ["O", 0.5275, 0.0359, 0.4518], ["Ga", 0.9711, 0.274, 0.6292], ["O", 0.0448, 0.0009, 0.716], ["O", 0.8761, 0.3722, 0.4157], ["O", 0.2867, 0.6779, 0.7297], ["O", 0.7468, 0.5797, 0.8728], ["O", 0.1928, 0.7522, 0.4446], ["Ga", 0.2067, 0.5036, 0.5402], ["O", 0.9934, 0.113, 0.8841], ["O", 0.0899, 0.6229, 0.5222], ["Nb", 0.2876, 0.4795, 0.7171], ["O", 0.3854, 0.3744, 0.9844], ["O", 0.1235, 0.1295, 0.9831], ["O", 0.0784, 0.8636, 0.5837], ["Nb", 0.1589, 0.4641, 0.8458], ["Ga", 0.6491, 0.1157, 0.4791], ["Ga", 0.0168, 0.8024, 0.6288], ["O", 0.3506, 0.3131, 0.6188], ["O", 0.4637, 0.4501, 0.4449], ["O", 0.9009, 0.6752, 0.8297], ["Ga", 0.5541, 0.5085, 0.7828], ["O", 0.7329, 0.9804, 0.5034], ["O", 0.877, 0.8135, 0.528], ["O", 0.2292, 0.3122, 0.7056], ["O", 0.62, 0.6362, 0.9908], ["Nb", 0.5431, 0.7901, 0.6259], ["Ga", 0.7406, 0.9556, 0.9145], ["O", 0.012, 0.4584, 0.8138], ["O", 0.3123, 0.7576, 0.9311], ["Ga", 0.0128, 0.7405, 0.5528]]}, "structure_after_r2scan": {"lattice_angstrom": [[10.88, 0.0, 0.0], [0.0, 10.88, 0.0], [0.0, 0.0, 33.655]], "sites_fractional": [["Si", 0.0116, 0.0161, 0.406], ["Si", 0.2168, 0.2205, 0.4008], ["Si", 0.9815, 0.475, 0.4039], ["Si", 0.267, 0.7858, 0.4043], ["Si", 0.4819, 0.9845, 0.4085], ["Si", 0.7753, 0.27, 0.4033], ["Si", 0.5142, 0.5163, 0.4056], ["Si", 0.724, 0.7191, 0.4057], ["Si", 0.1207, 0.3716, 0.3621], ["Si", 0.3758, 0.1228, 0.3653], ["Si", 0.1211, 0.8796, 0.3633], ["Si", 0.3701, 0.6278, 0.3666], ["Si", 0.6242, 0.3749, 0.3651], ["Si", 0.8748, 0.1235, 0.3634], ["Si", 0.6236, 0.874, 0.3671], ["Si", 0.8729, 0.6216, 0.365], ["Si", 0.9978, 0.2467, 0.3223], ["Si", 0.25, 0.0012, 0.3234], ["Si", 0.998, 0.7484, 0.3244], ["Si", 0.2501, 0.5007, 0.3245], ["Si", 0.4995, 0.2499, 0.3246], ["Si", 0.7475, 0.9971, 0.3247], ["Si", 0.4987, 0.7501, 0.325], ["Si", 0.7488, 0.4987, 0.3237], ["Si", 0.125, 0.125, 0.2829], ["Si", 0.375, 0.375, 0.2829], ["Si", 0.125, 0.625, 0.2829], ["Si", 0.375, 0.875, 0.2829], ["Si", 0.625, 0.125, 0.2829], ["Si", 0.875, 0.375, 0.2829], ["Si", 0.625, 0.625, 0.2829], ["Si", 0.875, 0.875, 0.2829], ["Si", 0.0, 0.0, 0.2424], ["Si", 0.25, 0.25, 0.2424], ["Si", 0.0, 0.5, 0.2424], ["Si", 0.25, 0.75, 0.2424], ["Si", 0.5, 0.0, 0.2424], ["Si", 0.75, 0.25, 0.2424], ["Si", 0.5, 0.5, 0.2424], ["Si", 0.75, 0.75, 0.2424], ["Si", 0.125, 0.375, 0.202], ["Si", 0.375, 0.125, 0.202], ["Si", 0.125, 0.875, 0.202], ["Si", 0.375, 0.625, 0.202], ["Si", 0.625, 0.375, 0.202], ["Si", 0.875, 0.125, 0.202], ["Si", 0.625, 0.875, 0.202], ["Si", 0.875, 0.625, 0.202], ["Si", 0.0, 0.25, 0.1616], ["Si", 0.25, 0.0, 0.1616], ["Si", 0.0, 0.75, 0.1616], ["Si", 0.25, 0.5, 0.1616], ["Si", 0.5, 0.25, 0.1616], ["Si", 0.75, 0.0, 0.1616], ["Si", 0.5, 0.75, 0.1616], ["Si", 0.75, 0.5, 0.1616], ["Si", 0.125, 0.125, 0.1212], ["Si", 0.375, 0.375, 0.1212], ["Si", 0.125, 0.625, 0.1212], ["Si", 0.375, 0.875, 0.1212], ["Si", 0.625, 0.125, 0.1212], ["Si", 0.875, 0.375, 0.1212], ["Si", 0.625, 0.625, 0.1212], ["Si", 0.875, 0.875, 0.1212], ["Si", 0.0045, 0.0006, 0.0804], ["Si", 0.2505, 0.2479, 0.0799], ["Si", 0.001, 0.4974, 0.0792], ["Si", 0.2492, 0.7517, 0.0795], ["Si", 0.4978, 0.0035, 0.0805], ["Si", 0.7508, 0.2503, 0.08], ["Si", 0.4994, 0.5011, 0.081], ["Si", 0.7542, 0.7447, 0.0824], ["Si", 0.1279, 0.373, 0.038], ["Si", 0.3743, 0.125, 0.0372], ["Si", 0.1329, 0.8827, 0.0372], ["Si", 0.3776, 0.6286, 0.0396], ["Si", 0.6231, 0.375, 0.0403], ["Si", 0.8828, 0.1301, 0.0403], ["Si", 0.6363, 0.8818, 0.0455], ["Si", 0.8676, 0.6149, 0.0388], ["Si", 0.0191, 0.2326, 0.9965], ["Si", 0.2336, 0.0317, 0.992], ["Si", 0.9772, 0.7686, 0.0068], ["Si", 0.2808, 0.4745, 0.0004], ["Si", 0.4854, 0.269, 0.9992], ["Si", 0.782, 0.9786, 0.0041], ["Si", 0.5292, 0.7469, 0.0066], ["Si", 0.711, 0.5182, 0.9964], ["O", 0.4447, 0.8772, 0.8804], ["O", 0.7918, 0.0429, 0.702], ["Ga", 0.7721, 0.9778, 0.6493], ["Ga", 0.6187, 0.496, 0.9087], ["O", 0.6087, 0.9478, 0.6564], ["Ga", 0.7379, 0.9892, 0.8341], ["Ga", 0.4899, 0.8084, 0.8319], ["O", 0.3977, 0.8886, 0.65], ["O", 0.8445, 0.3447, 0.8702], ["Nb", 0.4591, 0.0343, 0.6809], ["Nb", 0.1265, 0.1402, 0.7198], ["Ga", 0.0282, 0.7264, 0.8062], ["O", 0.6752, 0.0716, 0.8833], ["Ga", 0.7772, 0.1804, 0.5698], ["O", 0.6709, 0.1088, 0.8025], ["Nb", 0.5552, 0.181, 0.7734], ["Ga", 0.2393, 0.2388, 0.6541], ["O", 0.5266, 0.3346, 0.8019], ["O", 0.7162, 0.4611, 0.9516], ["O", 0.9151, 0.2612, 0.5808], ["O", 0.1251, 0.5948, 0.883], ["O", 0.0794, 0.181, 0.6547], ["O", 0.4952, 0.0476, 0.7346], ["O", 0.0974, 0.3466, 0.883], ["O", 0.9613, 0.2649, 0.7244], ["O", 0.7825, 0.7614, 0.4473], ["Ga", 0.8022, 0.208, 0.7123], ["O", 0.3882, 0.4663, 0.7576], ["O", 0.6352, 0.699, 0.6575], ["O", 0.5905, 0.5754, 0.7361], ["Ga", 0.3447, 0.0108, 0.8982], ["Nb", 0.8348, 0.4805, 0.8366], ["O", 0.0836, 0.8432, 0.9073], ["O", 0.611, 0.8372, 0.5797], ["O", 0.7297, 0.2013, 0.4423], ["O", 0.1714, 0.6342, 0.8078], ["O", 0.7409, 0.0345, 0.9613], ["Ga", 0.0843, 0.5614, 0.6256], ["Ga", 0.96, 0.2674, 0.9036], ["O", 0.0944, 0.5188, 0.7275], ["O", 0.4589, 0.2626, 0.5046], ["O", 0.0003, 0.7651, 0.7503], ["O", 0.1915, 0.0976, 0.7677], ["O", 0.9623, 0.6483, 0.5999], ["O", 0.3248, 0.5164, 0.6695], ["O", 0.7528, 0.7829, 0.73], ["Ga", 0.6305, 0.2954, 0.6448], ["O", 0.7957, 0.2669, 0.6596], ["O", 0.0494, 0.5213, 0.4436], ["O", 0.0603, 0.8846, 0.8204], ["O", 0.2181, 0.5298, 0.9598], ["O", 0.2258, 0.3542, 0.5245], ["Ga", 0.4869, 0.7572, 0.9208], ["O", 0.5643, 0.3475, 0.884], ["O", 0.4776, 0.4392, 0.565], ["O", 0.5194, 0.1801, 0.6634], ["O", 0.3762, 0.8807, 0.4171], ["Ga", 0.4313, 0.2889, 0.8487], ["Nb", 0.7074, 0.6388, 0.7051], ["O", 0.2216, 0.0187, 0.8587], ["O", 0.6574, 0.2574, 0.7341], ["O", 0.3562, 0.8643, 0.799], ["O", 0.4998, 0.8317, 0.9684], ["O", 0.6776, 0.7935, 0.9098], ["O", 0.8515, 0.9082, 0.8697], ["O", 0.6346, 0.2479, 0.5931], ["Nb", 0.0456, 0.9559, 0.8711], ["O", 0.4972, 0.6045, 0.9007], ["O", 0.4629, 0.6501, 0.8076], ["O", 0.3022, 0.3935, 0.8382], ["O", 0.8773, 0.869, 0.9901], ["O", 0.6867, 0.2097, 0.5237], ["Nb", 0.8822, 0.9093, 0.7357], ["Nb", 0.3422, 0.369, 0.4821], ["O", 0.2637, 0.2818, 0.4429], ["O", 0.5548, 0.4437, 0.6456], ["O", 0.8378, 0.5274, 0.7033], ["Ga", 0.8458, 0.8816, 0.4763], ["O", 0.291, 0.0039, 0.9485], ["Nb", 0.413, 0.4771, 0.6152], ["O", 0.2835, 0.0957, 0.6848], ["O", 0.4089, 0.1391, 0.8062], ["O", 0.6182, 0.6182, 0.4179], ["O", 0.9548, 0.2867, 0.9567], ["Ga", 0.1505, 0.6221, 0.4698], ["O", 0.8813, 0.8574, 0.6631], ["O", 0.5524, 0.2082, 0.9613], ["O", 0.2896, 0.549, 0.4931], ["O", 0.0197, 0.4241, 0.6509], ["O", 0.9567, 0.9661, 0.4478], ["O", 0.4238, 0.158, 0.8863], ["O", 0.4353, 0.6565, 0.6108], ["Ga", 0.1081, 0.6896, 0.7173], ["O", 0.8468, 0.9632, 0.7842], ["O", 0.7858, 0.0205, 0.5937], ["Ga", 0.7629, 0.7435, 0.8642], ["Nb", 0.1633, 0.6715, 0.9321], ["O", 0.6561, 0.8357, 0.8275], ["Ga", 0.9724, 0.4269, 0.705], ["O", 0.2191, 0.5302, 0.5942], ["Ga", 0.7429, 0.9042, 0.5534], ["O", 0.1176, 0.1189, 0.4162], ["O", 0.0326, 0.6994, 0.9677], ["Ga", 0.3117, 0.6985, 0.7856], ["O", 0.7146, 0.4804, 0.7988], ["Ga", 0.5786, 0.1936, 0.9091], ["Ga", 0.2864, 0.0216, 0.8073], ["O", 0.0959, 0.6945, 0.6633], ["Ga", 0.5554, 0.2991, 0.5469], ["O", 0.5275, 0.0387, 0.4506], ["Ga", 0.9557, 0.274, 0.6314], ["O", 0.0237, 0.0026, 0.718], ["O", 0.8765, 0.3743, 0.4164], ["O", 0.2709, 0.6764, 0.7326], ["O", 0.7423, 0.5733, 0.8757], ["O", 0.192, 0.7577, 0.4447], ["Ga", 0.1992, 0.5117, 0.5406], ["O", 0.985, 0.1091, 0.8869], ["O", 0.0867, 0.6333, 0.5226], ["Nb", 0.2753, 0.4794, 0.7189], ["O", 0.3838, 0.3744, 0.9851], ["O", 0.121, 0.1289, 0.9834], ["O", 0.0615, 0.8661, 0.5863], ["Nb", 0.1482, 0.4615, 0.848], ["Ga", 0.6491, 0.1135, 0.4785], ["Ga", 0.0004, 0.8002, 0.6308], ["O", 0.335, 0.3176, 0.621], ["O", 0.4556, 0.4518, 0.445], ["O", 0.8904, 0.6687, 0.8314], ["Ga", 0.5427, 0.5039, 0.785], ["O", 0.7284, 0.9783, 0.5035], ["O", 0.8684, 0.8124, 0.5288], ["O", 0.2186, 0.3128, 0.7073], ["O", 0.6182, 0.6351, 0.991], ["Nb", 0.5258, 0.7944, 0.6259], ["Ga", 0.7334, 0.9481, 0.917], ["O", 0.0021, 0.453, 0.8157], ["O", 0.3052, 0.7498, 0.9308], ["Ga", 0.0039, 0.7432, 0.554]]}, "definitions": "The barrier for holes is the channel's valence edge less the insulator's, and that for electrons is the insulator's conduction edge less the channel's. By our own rule, the glass's valence edge passes over one filled level for every 20 anions, which in oxides usually puts it 0.2 to 0.7 eV under the highest, and with nitrogen can put it further. Its conduction edge passes over up to as many empty levels that are spread over fewer than ten atoms.", "notes_on_the_results": {"why_null": "Most of this design's stacks have no gap, so charge can cross their interfaces and pin the line-up. The mean barriers are left null, as are those of each stack with no gap."}, "run_times": ["r²SCAN and HSE06 on the channel's crystal in our DFT code (8 atoms): 26 s on 16 vCPUs (Intel Xeon).", "melt, quench and vibrations of the glass with PET-MAD, 6 runs (112 atoms): 2,828 to 3,188 s each on 4 vCPUs (AMD EPYC).", "r²SCAN relaxation of the glass in our DFT code, 6 runs (112 atoms): 239 to 652 s each on 16 vCPUs (AMD EPYC).", "levels of the glass in our DFT code, once with HSE06 and twice with dielectric-dependent PBE0, 6 runs (112 atoms): 345 to 724 s each on 16 vCPUs (AMD EPYC, Intel Xeon).", "melt and quench of the insulator on the channel with PET-MAD, 10 runs (227 atoms): 725 to 1,385 s each on 16 vCPUs (AMD EPYC, Intel Xeon).", "r²SCAN relaxation of the stack in our DFT code, 10 runs (227 atoms): 119 to 285 s each on 16 vCPUs (AMD EPYC, Intel Xeon)."]}